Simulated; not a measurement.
{"formula": "Mn4FeNi15", "space_group": "P4/mmm", "property": "relaxed structure and formation energy", "method": {"name": "r²SCAN", "program": "dft", "known_error": "On magnetic metals in our tests, it missed measured formation enthalpies by 0.08 eV per atom and volumes by 2% on average. Its competing phases and elements may have used any of our builds. Put on one zero, their energies agreed within 0.13 meV per atom in nine of ten, but about one magnetic run in fifty ended in another state."}, "notes": ["A learned potential took the relaxation's first steps, and DFT finished it. No distortion of lower symmetry was looked for, except any that an order of spins or orbitals brings, so the crystal may be unstable against one.", "The hull is built from a list of measured and predicted phases of these elements, in the same method. Most of those were relaxed by a learned potential and then loosely by DFT, which in a few left the potential's cell as it was.", "In our tests the cohesive energies of 22 transition metals missed by 0.4 eV per atom on average, and a compound carries its elements' errors in proportion.", "The states at the Fermi level are averaged over about 0.1 eV.", "A label such as Mn1 counts that element's sites, in the structure's order.", "Our list of phases has no other structure of this formula, so none was compared.", "r²SCAN puts the magnetic metals Cr, Fe and Co too low in energy beside many of their compounds, so one that has been made can seem unstable, most of all where that element is among its competing phases. In our tests, the formation energies of CoSb, Co₂P, Zr₂Co, HfCo₂, FeGe, FeSi and Cr₃Si lay about 0.1 to 0.2 eV per atom above measured ones, but those of Pt's alloys with Cr or Fe (CrPt₃, FePt, FePt₃ and Fe₃Pt) lay about as far below.", "r²SCAN can give a metal moments that are too large, or that the real one lacks, and can choose the wrong order."], "structure": {"cell": {"a": 3.542, "c": 17.703}, "sites": [["Mn", "2g", 0, 0, 0.1992], ["Mn", "2g", 0, 0, 0.3996], ["Fe", "1a", 0, 0, 0], ["Ni", "1c", 0.5, 0.5, 0], ["Ni", "2e", 0, 0.5, 0.5], ["Ni", "2h", 0.5, 0.5, 0.1981], ["Ni", "2h", 0.5, 0.5, 0.3994], ["Ni", "4i", 0, 0.5, 0.0973], ["Ni", "4i", 0, 0.5, 0.299]], "relaxed_in": "r²SCAN", "before_relaxation": {"source": "a calculated one from the Alexandria database", "space_group": "P4/mmm", "cell": {"a": 3.561, "c": 17.816}, "sites": [["Mn", "2g", 0, 0, 0.1999], ["Mn", "2g", 0, 0, 0.4], ["Fe", "1a", 0, 0, 0], ["Ni", "1c", 0.5, 0.5, 0], ["Ni", "2e", 0, 0.5, 0.5], ["Ni", "2h", 0.5, 0.5, 0.1989], ["Ni", "2h", 0.5, 0.5, 0.3998], ["Ni", "4i", 0, 0.5, 0.0981], ["Ni", "4i", 0, 0.5, 0.2997]]}}, "values": {"formation_energy_eV_per_atom": -0.194, "energy_above_hull_meV_per_atom": 0, "cohesive_energy_eV_per_atom": 4.56, "band_gap_eV": 0.0, "states_at_fermi_level_per_eV_per_atom": 0.41, "unenhanced_sommerfeld_coefficient_mJ_per_K2_per_mol_of_atoms": 0.97, "density_g_per_cm3": 8.64, "volume_Å3_per_atom": 11.1, "magnetic_order": "ferromagnetic", "kind_of_order_is_decided_in_this_method": true, "net_moment_μB_per_formula_unit": 27.56, "dimensions_of_bonding": 3, "is_polar": false, "nearest_neighbours_Å": {"Fe–Ni": 2.47, "Ni–Ni": 2.47, "Mn–Ni": 2.5}, "neighbours": {"Mn1 and Mn2": "12 Ni at 2.50 to 2.53 Å [cuboctahedron]", "Fe": "12 Ni (8 at 2.47 and 4 at 2.50 Å) [cuboctahedron]", "Ni1": "8 Ni at 2.47 Å and 4 Fe at 2.50 Å [cuboctahedron]", "Ni2, Ni3, Ni4 and Ni6": "8 Ni at 2.50 to 2.52 Å and 4 Mn at 2.50 to 2.51 Å [cuboctahedron]", "Ni5": "2 Fe at 2.47 Å, 8 Ni (2 at 2.47, 4 at 2.50 and 2 at 2.51 Å) and 2 Mn at 2.53 Å [cuboctahedron]"}, "shortest_distances_of_other_pairs_Å": {"Mn–Fe": 3.53, "Mn–Mn": 3.54, "Fe–Fe": 3.54}, "lowest_mixture_of_other_formulas": [{"formula": "Mn3FeNi12", "space_group": "P4/mmm", "share_of_atoms": 0.8, "formation_energy_eV_per_atom": -0.192, "structure_is_from": "Alexandria"}, {"formula": "MnNi3", "space_group": "Pm-3m", "share_of_atoms": 0.2, "formation_energy_eV_per_atom": -0.203, "structure_is_from": "the Materials Project"}], "energy_above_that_mixture_meV_per_atom": 0}, "notes_on_the_results": {"notes": ["The formation energy is relative to antiferromagnetic δ-Mn (lower in r²SCAN than its usual form), ferromagnetic bcc Fe and ferromagnetic fcc Ni.", "The relaxed crystal is itself among the listed phases, one from Alexandria."]}, "run_times": {"relaxation_and_ground_state": ["The learned potential PET-OMat, first guess at the structure, which DFT may not use (20 atoms): 9 s on 4 vCPUs (AMD EPYC).", "r²SCAN single point, 8 runs (20 atoms, spin-polarised): from 26 s (50 k-points) to 86 s (144 k-points, light settings) on 4 vCPUs (Intel Xeon), summing to 6.1 min.", "r²SCAN single point, 26 runs (spin-polarised): from 9 s (20 atoms, 256 k-points, light settings) to 4.8 min (80 atoms, 64 k-points, light settings) on 16 vCPUs, summing to 25 min.", "r²SCAN relaxation, 3 runs (spin-polarised): from 24 s (20 atoms, 256 k-points, 5 steps) to 1.7 min (40 atoms, 128 k-points, 5 steps) on 16 vCPUs, summing to 3.2 min.", "r²SCAN single point with band energies (20 atoms, 1,014 k-points, bands at 130 k-points, spin-polarised): 1.9 min on 16 vCPUs (Intel Xeon).", "Together these used 8.5 vCPU-hours."]}}